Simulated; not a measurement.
{"formula": "MgCuBi", "space_group": "F-43m", "property": "surface energy and work function", "of": {"face": "(1 1 1)", "terminations": ["Bi, with Cu at 0.92 Å beneath it as cut", "Mg, with Cu at 0.92 Å beneath it as cut"]}, "method": {"name": "r²SCAN on a slab", "program": "dft", "known_error": "In our r²SCAN tests, work functions were 0.2 eV too low on average and up to 0.7 (37 faces of 16 crystals), and five elements' mean surface energies within 21% of measurement; compounds' are untested."}, "notes": ["The surface stress is rough: in our test on one face of a metal, it went from 0.8 to 1.9 N/m with the mesh and the thickness.", "The cut breaks 17.1 Mg–Bi (3.18 Å), 5.7 Cu–Bi (2.75 Å) and 5.7 Mg–Cu (2.75 Å) bonds per nm², for the two new faces together.", "The slab's two sides differ, so its energy and stress are their means, and any pair of numbers is in the order of the terminations.", "The slab is bare and stoichiometric. A learned potential (PET-OMat) chose its cut and starting positions, from which r²SCAN relaxed it, with its middle held. A reconstruction may have been missed, and no other thickness was tried.", "The values leave out spin–orbit coupling."], "values": {"mean_surface_energy_J_per_m2": 0.89, "work_function_eV": [4.84, 3.69], "mean_tensile_surface_stress_averaged_over_directions_N_per_m": 1.5, "outer_atoms_move_out_from_slab_middle_A": [{"Bi": 0.07}, {"Mg": 0.0}]}, "structure": {"cell": {"a": 6.36}, "sites": [["Mg", "4a", 0, 0, 0], ["Cu", "4c", 0.25, 0.25, 0.25], ["Bi", "4b", 0.5, 0.5, 0.5]], "relaxed_in": "r²SCAN", "starting_structure": "a calculated one from the Materials Project", "slab": {"atoms": 12, "thickness_A": 14.7, "surface_cell": {"a": 4.5, "b": 4.5, "gamma": 120.0}}}, "ground_state": {"method": "r²SCAN", "program": "dft", "energy_above_hull_meV_per_atom": 29, "magnetic_order": "none"}, "notes_on_the_results": {"notes": ["Another cut of this face gives 0.82 J/m², as the mean of its two sides."]}, "run_times": {"this_property": ["The learned potential PET-OMat, first guess at the structure, which DFT may not use (3 atoms): 13 s on 4 vCPUs (AMD EPYC).", "The learned potential PET-OMat, screening and relaxations of candidate slabs, 3 runs (at most 112 atoms): from 29 s (1 face) to 2.7 min (8 faces) on 16 vCPUs (AMD EPYC), summing to 3.7 min.", "r²SCAN relaxation in a fixed cell (21 atoms, 54 k-points, cell with vacuum, 5 steps): 1.9 min on 4 vCPUs (Intel Xeon 6975P-C).", "r²SCAN relaxation in a fixed cell, 3 runs (cell with vacuum): from 11 s (12 atoms, 81 k-points, 4 steps) to 68 s (24 atoms, 45 k-points, 5 steps) on 16 vCPUs (AMD EPYC), summing to 2.3 min.", "r²SCAN single point, 6 runs: from 34 s (12 atoms, 169 k-points, cell with vacuum) to 97 s (6 atoms, 1,638 k-points) on 4 vCPUs, summing to 5.8 min.", "r²SCAN single point, 2 runs (cell with vacuum): 58 s (30 atoms, 81 k-points) and 76 s (24 atoms, 91 k-points) on 16 vCPUs (AMD EPYC).", "Together these used 2.7 vCPU-hours.", "These runs were for 4 cuts of its faces together."]}}